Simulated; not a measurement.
{"formula": "Cu3VO6", "space_group": "Cmc2_1", "property": "lattice thermal conductivity", "of": {"temperature_K": 600}, "method": {"name": "the phonons' Boltzmann equation with three-phonon, four-phonon and isotope scattering but none by spins, and wave-like tunnelling between branches, on forces from r²SCAN", "program": "The DFT code, phono3py 4.13 and FourPhonon 1.3, with our own scripts for the force constants", "known_error": "In our tests near 300 K, some in PBEsol, crystals that were too anharmonic for this method or had imaginary modes came out at 0.3 to 4 times the measured value."}, "notes": ["The crystal is taken as perfectly ordered, and any mixing of its elements on one kind of site, as in a solid solution, would usually lower the conductivity, and greatly if their masses differ widely.", "The forces are those of the antiferromagnetic state that was calculated, at 0 K. Heat that the spins carry is left out, and so is their scattering of phonons. That scattering would lower the lattice's part, above all where the spins are disordered. In our test at 300 K, MnF₂, MnO and MnTe, and NiO and Fe₂O₃ with a U, came out at 0.7 to 1.4 times their measured conductivities, but Cr₂O₃ at 3.4 times.", "An element's sites are numbered in the order in which the structure lists them.", "Wavevectors q are in the reciprocal axes of the conventional cell. After ≡ comes the shortest equivalent one.", "The remaining notes are on the crystal's structure and ground state.", "r²SCAN can choose the wrong magnetic order, or give one to a crystal that really has none."], "caution": "Some of these results are doubtful; see the notes after them.", "structure": {"cell": {"a": 7.934, "b": 11.853, "c": 5.303}, "sites": [["Cu", "4a", 0, 0.0074, 0], ["Cu", "8b", 0.181, 0.3916, 0.13], ["V", "4a", 0, 0.3018, 0.5988], ["O", "4a", 0, 0.3374, 0.9235], ["O", "4a", 0, 0.4192, 0.3877], ["O", "8b", 0.1581, 0.0036, 0.7493], ["O", "8b", 0.1693, 0.2247, 0.5321]], "relaxed_in": "r²SCAN", "starting_structure": "a calculated one from the Alexandria database"}, "values": {"conductivity_W_per_m_K": null}, "ground_state": {"method": "r²SCAN", "program": "dft", "energy_above_hull_meV_per_atom": 64, "magnetic_order": "antiferromagnetic"}, "notes_on_the_results": {"notes": ["The conductivity isn't settled, since the calculation gives its phonons a mean width of 13.7% of their frequencies, which is too wide for the method, whose limit is 8%. That width may be the method's error, since the crystal has stiff bonds, with phonons up to 967 cm⁻¹, and where such bonds swing, as in a molecular ion, this method can overstate four-phonon scattering. Without four-phonon scattering, whose calculated rates are unsure once they are so high, the mean width would be 6.5%. The fitted force constants give no imaginary phonon.", "The solution itself came to 1.17 W/(m K), as a mean over directions. That and the figures below may be far off, and count as no values. In our tests, crystals that were too anharmonic mostly came out at 0.4 to 0.9 times their measured conductivities, but CuI at 4 times. The force constants were fitted to the forces in 36 randomly displaced supercells, with Born charges found by perturbation theory with PBEsol+U, on the crystal as relaxed in that, with a U of 7 eV on Cu and 2.4 eV on V.", "By direction, the solution came to 1.26 W/(m K) along a, 0.66 along b and 1.59 along c.", "The heat capacity is 3.05 MJ/(m³ K). In displacements as large as classical thermal motion's, the cubic forces are 24% of the harmonic ones. The strongest bonds set that figure, which says little of a loosely held atom. Over all the modes, most of which carry little heat, the phonons' widths are on average 13.7% of their frequencies, and would be 6.5% without four-phonon scattering. Four-phonon collisions make 42% of the scattering of those that carry the heat.", "Half of the heat is carried by phonons below 100 cm⁻¹, and nine tenths below 388, in a spectrum that reaches 967 and whose widest gap runs from 769 to 883. Half is carried by free paths of over 1.2 nm, in modes that hold 2.2% of the heat capacity. Half is carried by phonons that are faster than 2.0 km/s, and half by those that live longer than 0.56 ps. These medians follow whichever modes still carry the heat, so more scattering can raise them. Those figures are of the mean over directions. In the worst one, half of the heat is carried by modes that hold 0.05% of the heat capacity, and the carriers' velocities have a median component that way of 1.8 km/s, and their lifetimes a median of 5.4 ps. In the best, those are 1.8%, 2.0 km/s and 0.49 ps.", "By frequency, in steps of 100 cm⁻¹ from zero, the shares of the heat are 50, 21, 16, 4, 1, 3 and 4%, with 2% above 700. By branch, counted from the lowest at each wavevector, the first 6 carry 14, 18, 5, 2, 1 and 1%, and the other 54 together 59%.", "These are the 8 modes with the largest shares of the heat on this mesh of 270 wavevectors, each with its number of equivalent wavevectors, its frequency, speed and lifetime, and their joint share: branch 2 at q = (0, 0, 1/9), ×2, 20 cm⁻¹, 3.0 km/s, 17 ps, 5.1%; branch 2 at q = (1/5, 0, 0), ×2, 22 cm⁻¹, 2.7 km/s, 13 ps, 4.1%; branch 3 at q = (0, 1/3, 0), ×2, 33 cm⁻¹, 3.3 km/s, 5.9 ps, 3.3%; branch 2 at q = (0, 1/3, 1/9), ×4, 32 cm⁻¹, 2.5 km/s, 6.6 ps, 3.1%; branch 1 at q = (0, 1/3, 0), ×2, 19 cm⁻¹, 1.8 km/s, 14 ps, 2.4%; branch 1 at q = (0, 0, 1/9), ×2, 14 cm⁻¹, 2.0 km/s, 12 ps, 1.6%; branch 9 at q = (0, 1/3, 1/9), ×4, 89 cm⁻¹, 4.3 km/s, 1.6 ps, 1.6%; branch 2 at q = (1/5, 1/3, 1/9), ×8, 42 cm⁻¹, 2.6 km/s, 1.6 ps, 1.5%. The modes nearest Γ also stand for the longer waves that the mesh misses, so their shares, and those of the lowest frequencies, depend on the mesh. The four-phonon rates are sampled at random, so the lifetime and share of a mode that is scattered mostly that way can be far off.", "It would be 69% higher without four-phonon scattering, the same with one isotope of each element, and the same by relaxation times, which treat every collision as resisting the flow. Tunnelling between modes gives 55% of it, or 0.65 W/(m K), which is left out of the shares of the heat above. Our own correction for the longest sound waves, which phono3py's mesh samples poorly, gives 5% of the conductivity. In grains of 100 nm, whose walls scatter every phonon, it is 1.13 W/(m K), or 97% as much. That includes 0.65 W/(m K) of tunnelling, which was calculated again with the walls' scattering added to the modes' widths. Of the heat in those grains, tunnelling aside, half is carried below 119 cm⁻¹ and nine tenths below 402, and the lowest three branches carry 32%. With tunnelling, the conductivity within such a grain is 1.23 W/(m K) along a, 0.62 along b and 1.54 along c. Tunnelling isn't calculated again for the mean values without four-phonon scattering and with one isotope of each element, but is held at 0.65 W/(m K).", "By the fitted force constants, the lowest optical mode at Γ is 52 cm⁻¹, with 65% of its kinetic energy on O (58% on O4) and 32% on Cu (32% on Cu2); and the lowest mode of the waves that double the cell, at the zone-boundary point q = (1, 0, 0) ≡ (0, 1, 0), is 32 cm⁻¹, with 64% of its kinetic energy on O (52% on O4), 19% on Cu (19% on Cu2) and 16% on V. Under 40 cm⁻¹ the fit can be off by tens of cm⁻¹, and can hide a weak instability. A mode can be low because its atoms are heavy, so these shares needn't show which atom is held most loosely.", "At 600 K its phonons are strongly damped. Heat then also shifts their frequencies, which is left out, and can change the value by a third or more. The widths and the four-phonon share may be too high, and the conductivity too low, since the crystal has stiff bonds, with phonons up to 967 cm⁻¹, and where such bonds swing, as in a molecular ion, this method can overstate four-phonon scattering.", "A separate calculation of its harmonic spectrum, by frozen waves, found no imaginary mode at its own wavevectors.", "The remaining notes are on the crystal's structure and ground state.", "Without a U, the gap in r²SCAN of a compound with moments on an open d shell can be several times too narrow."]}, "run_times": {"this_property": ["Drawing of randomly displaced supercells: 3 s on 4 vCPUs (AMD EPYC).", "r²SCAN single point, 40 runs (spin-polarised): from 58 s (160 atoms, 3 k-points) to 4.9 min (200 atoms, 2×2×2 k-mesh) on 16 vCPUs (AMD EPYC), summing to 73 min.", "PBEsol+U single point, 4 runs (40 atoms, spin-polarised): from 33 s (24 k-points) to 4.4 min (96 k-points) on 4 vCPUs, summing to 9.9 min.", "PBEsol+U search for the lowest filling of the orbitals (40 atoms, 6 k-points, spin-polarised, light settings): 5.5 min on 4 vCPUs (Intel Xeon Platinum 8488C).", "PBEsol+U relaxation (40 atoms, 36 k-points, spin-polarised, 7 steps): 2.1 min on 4 vCPUs (Intel Xeon 6975P-C).", "PBEsol+U single point with band energies (40 atoms, 96 k-points, bands at 85 k-points, spin-polarised): 2.4 min on 16 vCPUs (Intel Xeon 6975P-C).", "PBEsol+U single point with band energies, 2 runs (40 atoms, 96 k-points, spin-polarised): 5.1 min (bands at 17 k-points) and 6.2 min (bands at 36 k-points) on 4 vCPUs (Intel Xeon).", "PBEsol+U DFPT permittivity and Born charges with their ground state (40 atoms, 48 k-points, further k-points of its own for the field's response, spin-polarised): 4.5 min on 16 vCPUs (AMD EPYC).", "phono3py and FourPhonon, phonon Boltzmann transport with three-phonon scattering and randomly sampled four-phonon processes, after a fit of force constants to given forces (20 atoms, 270 three-phonon q-points): 5.2 min on 16 vCPUs (AMD EPYC).", "Together these used 25 vCPU-hours."]}}